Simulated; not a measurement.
{"formula": "InBi", "space_group": "P4/nmm", "property": "surface energy and work function", "of": {"face": "(1 0 1)", "termination": "In, with Bi at 0.47 Å beneath it as cut"}, "method": {"name": "r²SCAN+rVV10 on a slab", "program": "dft", "known_error": "In our r²SCAN tests, work functions were 0.2 eV too low on average and up to 0.7 (37 faces of 16 crystals), and five elements' mean surface energies within 21% of measurement; compounds' are untested."}, "notes": ["The surface stress is rough: in our test on one face of a metal, it went from 0.8 to 1.9 N/m with the mesh and the thickness.", "Layers, chains or molecules can stay where the learned potential left them, with forces under the limit, so the outer atoms' moves are unsure.", "The cut breaks 5.8 In–Bi (3.08 Å) and 5.8 In–In (3.44 Å) bonds per nm², for the two new faces together.", "The slab is bare and stoichiometric. A learned potential (PET-OMat) chose its cut and starting positions, from which r²SCAN+rVV10 relaxed it. A reconstruction may have been missed, and no other thickness was tried.", "The values leave out spin–orbit coupling.", "The remaining notes are on the crystal's structure and ground state.", "A real form can lie above another if it is made at high pressure or temperature. DFT can also misrank two forms, as r²SCAN puts rutile above anatase, and hcp Co above bcc."], "caution": "The crystal's structure or ground state is in some doubt; see the notes after the results.", "values": {"surface_energy_J_per_m2": 0.5, "work_function_eV": 4.14, "tensile_surface_stress_averaged_over_directions_N_per_m": 0.0, "outer_atoms_move_out_from_slab_middle_A": {"In": -0.35}}, "structure": {"origin_choice": 2, "cell": {"a": 4.863, "c": 5.157}, "sites": [["In", "2a", 0.75, 0.25, 0], ["Bi", "2c", 0.25, 0.25, 0.3667]], "relaxed_in": "r²SCAN+rVV10", "starting_structure": "a measured one from the Crystallography Open Database", "slab": {"atoms": 16, "thickness_A": 14.2, "surface_cell": {"a": 4.86, "b": 7.09, "gamma": 90.0}}}, "ground_state": {"method": "r²SCAN+rVV10", "program": "dft", "energy_above_hull_meV_per_atom": 12, "magnetic_order": "none"}, "notes_on_the_results": {"notes": ["The remaining notes are on the crystal's structure and ground state.", "Its cell's c ends 8% longer than in the measured structure from which it began, which is beyond the usual error.", "The crystal lies 12 meV per atom above another structure of this formula, one from the Materials Project in space group F-43m.", "Spin–orbit coupling takes the ground state's density of states at the Fermi level from 0.23 to 0.16 per eV per atom."]}, "run_times": {"this_property": ["The learned potential PET-OMat, first guess at the structure, which DFT may not use (4 atoms): 13 s on 4 vCPUs (AMD EPYC).", "The learned potential PET-OMat, screening and relaxations of candidate slabs, 3 runs (at most 112 atoms): from 19 s (1 face) to 1.9 min (12 faces) on 16 vCPUs (Intel Xeon), summing to 2.6 min.", "r²SCAN+rVV10 relaxation in a fixed cell, 4 runs (cell with vacuum): from 31 s (12 atoms, 64 k-points, 5 steps) to 9.6 min (24 atoms, 32 k-points, 8 steps) on 16 vCPUs, summing to 19 min.", "r²SCAN+rVV10 single point, 5 runs: from 13 s (8 atoms, 1,008 k-points) to 3.1 min (24 atoms, 72 k-points, cell with vacuum) on 16 vCPUs, summing to 4.9 min.", "r²SCAN+rVV10 single point, 3 runs (4 atoms): from 25 s (1,872 k-points) to 56 s (1,824 k-points) on 4 vCPUs (Intel Xeon), summing to 2.1 min.", "Together these used 7.3 vCPU-hours.", "These runs were for 4 cuts of its faces together."]}}